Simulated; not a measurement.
{"formula": "RbAgMnCl6", "space_group": "C2", "property": "relaxed structure and formation energy", "method": {"name": "r²SCAN+U+rVV10 (U = 1.7 eV on Mn)", "program": "dft", "known_error": "On oxides and halides with a U in our tests, it missed measured formation enthalpies by 0.03 eV per atom and volumes by 2% on average. Its competing phases and elements may have used any of our builds. Put on one zero, their energies agreed within 0.13 meV per atom in nine of ten, but about one magnetic run in fifty ended in another state."}, "notes": ["A learned potential took the relaxation's first steps, and DFT finished it. No distortion of lower symmetry was looked for, except any that an order of spins or orbitals brings, so the crystal may be unstable against one.", "The hull is built from a list of measured and predicted phases of these elements, in the same method. Most of those were relaxed by a learned potential and then loosely by DFT, which in a few left the potential's cell as it was.", "The energies of the metals with a U, and of O₂, F₂ and Cl₂, each have a shift that is fitted to measured formation enthalpies.", "A label such as Cl1 counts that element's sites, in the structure's order.", "The formation energy is relative to bcc Rb, fcc Ag, Mn's fitted energy and Cl₂'s fitted energy.", "Our list of phases has no other structure of this formula, so none was compared.", "Its gap is called direct or indirect in the zone of the magnetic cell, which is 4 times as large as the crystal's primitive cell and folds its bands.", "r²SCAN+U+rVV10 can choose the wrong magnetic order, or give one to a crystal that really has none.", "With a U, an order of the d orbitals can distort a crystal far more than it really does."], "caution": "Some of these results are doubtful; see the notes after them.", "structure": {"cell": {"a": 7.01, "b": 10.61, "c": 7.094, "beta": 95.81}, "sites": [["Rb", "2a", 0, 0, 0], ["Ag", "2b", 0, 0.6865, 0.5], ["Mn", "2b", 0, 0.3426, 0.5], ["Cl", "4c", 0.1205, 0.5056, 0.7017], ["Cl", "4c", 0.1513, 0.2004, 0.7034], ["Cl", "4c", 0.1941, 0.839, 0.6887]], "relaxed_in": "r²SCAN+U+rVV10 (U = 1.7 eV on Mn)", "before_relaxation": {"source": "a calculated one from the Alexandria database", "space_group": "P312", "cell": {"a": 6.797, "c": 6.945}, "sites": [["Rb", "1a", 0, 0, 0], ["Ag", "1d", "1/3", "2/3", 0.5], ["Mn", "1f", "2/3", "1/3", 0.5], ["Cl", "6l", 0.4007, 0.05, 0.6922]]}}, "values": {"formation_energy_eV_per_atom": -1.211, "energy_above_hull_meV_per_atom": 67, "band_gap_eV": 0.66, "gap_is_direct": false, "least_direct_gap_eV": 0.69, "density_g_per_cm3": 2.92, "volume_Å3_per_atom": 29.16, "magnetic_order": "antiferromagnetic", "kind_of_order_is_decided_in_this_method": false, "net_moment_μB_per_formula_unit": 0.0, "dimensions_of_bonding": 3, "is_polar": true, "nearest_neighbours_Å": {"Mn–Cl": 2.27, "Ag–Cl": 2.43, "Rb–Cl": 3.2}, "neighbours": {"Rb": "6 Cl (2 at 3.20, 2 at 3.23 and 2 at 3.24 Å) [RbCl₆ octahedron, angles 73 to 116°]", "Ag": "6 Cl (2 at 2.43, 2 at 2.49 and 2 at 2.96 Å) [AgCl₆ octahedron, uneven bonds, angles 78 to 98°]", "Mn": "6 Cl (2 at 2.27, 2 at 2.35 and 2 at 2.64 Å) [MnCl₆ octahedron, uneven bonds, angles 85 to 97°]", "Cl1": "1 Mn at 2.35 Å, 1 Ag at 2.49 Å (Mn–Cl–Ag 98°) and 1 Rb at 3.23 Å", "Cl2": "1 Mn at 2.27 Å, 1 Ag at 2.96 Å and 1 Rb at 3.24 Å", "Cl3": "1 Ag at 2.43 Å, 1 Mn at 2.64 Å (Ag–Cl–Mn 100°) and 1 Rb at 3.20 Å"}, "shortest_distances_of_other_pairs_Å": {"Ag–Mn": 3.65}, "lowest_mixture_of_other_formulas": [{"formula": "RbAgCl3", "space_group": "Pm-3m", "share_of_atoms": 0.556, "formation_energy_eV_per_atom": -1.298, "structure_is_from": "the Materials Project"}, {"formula": "MnCl3", "space_group": "P-1", "share_of_atoms": 0.444, "formation_energy_eV_per_atom": -1.253, "structure_is_by_analogy": true}], "energy_above_that_mixture_meV_per_atom": 67}, "notes_on_the_results": {"notes": ["The crystal's relaxation began in space group P312 with 9 atoms in the primitive cell, and didn't keep that symmetry.", "Through its 6 Cl, Ag shares edges with 3 Mn. Through its 6 Cl, Mn shares edges with 3 Ag. That count leaves out Rb.", "The magnetic order is undecided, since a start with parallel spins from this structure ends lower.", "Against the structure on which the magnetic orders were first compared, the lowest one's relaxation strains the crystal by up to 8.9% and shifts atoms by up to 0.15 Å.", "Relaxed from the crystal's structure, a start with parallel spins ends as low or lower, so the magnetic order is in doubt.", "Occupations of the d shells' natural orbitals, out of 1 for each spin, with U = 1.7 eV on Mn: Mn, majority 1.00 × 3, 0.99, 0.62 and minority 0.24, 0.13, 0.07, 0.05 × 2.", "The electrons with a U may settle in several states, and this is the lowest that a search found in this cell. The orbitals with a U have less symmetry than the starting structure, and the atoms were free to follow.", "The crystal has moments on Ag, which has no U, and in our tests on such compounds the gap in r²SCAN+U+rVV10 was typically a third of HSE06's."]}, "run_times": {"relaxation_and_ground_state": ["The learned potential PET-OMat, first guess at the structure, which DFT may not use (9 atoms): 7 s on 4 vCPUs (AMD EPYC).", "r²SCAN+U+rVV10 single point, 18 runs (9 atoms, spin-polarised): from 17 s (4×4×4 k-mesh) to 34 s (144 k-points, light settings) on 4 vCPUs (Intel Xeon), summing to 7.7 min.", "r²SCAN+U+rVV10 single point, 36 runs (spin-polarised): from 9 s (18 atoms, 50 k-points, light settings) to 3.6 min (36 atoms, 72 k-points) on 16 vCPUs, summing to 26 min.", "r²SCAN+U+rVV10 relaxation, 14 runs (spin-polarised): from 28 s (9 atoms, 192 k-points, 2 steps) to 2.5 min (18 atoms, 45 k-points, 10 steps) on 16 vCPUs, summing to 19 min.", "r²SCAN+U+rVV10 single point, 4 runs (9 atoms, spin-polarised, light settings): from 67 s (81 k-points) to 86 s (144 k-points) on 4 vCPUs (Intel Xeon), summing to 5.0 min.", "r²SCAN+U+rVV10 single point, 3 runs (spin-polarised, light settings): from 2.3 min (18 atoms, 50 k-points) to 3.4 min (36 atoms, 36 k-points) on 16 vCPUs, summing to 8.8 min.", "r²SCAN+U+rVV10 search for the lowest filling of the orbitals (9 atoms, 12 k-points, spin-polarised, light settings): 46 s on 4 vCPUs (Intel Xeon).", "r²SCAN+U+rVV10 search for the lowest filling of the orbitals, 2 runs (36 atoms, 6 k-points, spin-polarised, light settings): 57 s to 2.3 min each on 16 vCPUs (Intel Xeon).", "r²SCAN+U+rVV10 single point with band energies, 2 runs (36 atoms, 128 k-points, spin-polarised): 6.3 min (bands at 33 k-points) and 7.5 min (bands at 69 k-points) on 16 vCPUs (Intel Xeon).", "Together these used 20 vCPU-hours."]}}